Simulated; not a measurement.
{"property": "binding energies and charge levels of a defect pair", "host": "zinc-blende GaSb", "formula": "GaSb", "space_group": "F-43m", "defect": "Te on a site of Sb next to an interstitial H", "symbol": "Te_Sb–H_i", "method": "The defects' values and the gaps are calculated by DFT, and not measured. The main ones are the hybrid HSE06's, with r²SCAN's beside them where those were obtained. The program is the DFT code, a plane-wave PAW code, at 420 eV, with one mean-value k-point in each supercell. In every functional the cell is held at r²SCAN's lattice, and the host's sites and the distances between them are r²SCAN's. At each charge r²SCAN relaxed many starts in the small cell (sites, bonds made or broken, spins and random moves), and the best of those in the main cell. HSE06 then relaxed the best few at the charges that might be stable, with further starts where a carrier might settle on one atom. In the main cell the lowest states' energies add r²SCAN's change from that k-point to a 2×2×2 mesh. Charged cells have Kumagai and Oba's correction (Phys. Rev. B 89, 195205), by our own code, with the static permittivity. Band edges are the perfect crystal's in the same functional, a hybrid's from a coarse mesh plus r²SCAN's change to a fine one, and they aren't shifted to the measured gap. As a check of the size, r²SCAN's lowest structures were relaxed again in the large cell. There is no spin–orbit coupling, dispersion term or vibrational energy. Each run's spin is collinear and fixed. Open shells with no net spin were tried only on dangling bonds in a covalent crystal, or where some moments had turned over by themselves. Holes on separate anions were mostly tried only with parallel spins, so their net spin is undecided.", "known_error": "Against 60 measured levels of pairs, most of them in Si and none a deep one in an oxide, this method's HSE06 missed by 0.09 eV on average and by at most 0.42, so close levels or spins may be in the wrong order, and 14 of the 60 came out metastable or at or beyond a band's edge. Against 18 measured binding energies HSE06 missed by 0.21 eV on average and by at most 0.74, nearly always binding too strongly. Other functionals' values weren't checked against measurements. Levels in wide-gap oxides and nitrides are probably less sure, since they move with the share of exact exchange. The large cell moved about 95% of r²SCAN's levels and bindings by 0.09 eV or less, though it tends to move a layered host's further. Searching 61 defects again, with three times the random moves, found a lower state in HSE06 for 5 of them, by 0.2 to 0.5 eV, and at 7 of 183 stable charges.", "definitions": "The two parts are nearest neighbours of their kinds of site, and an interstitial lies beside its partner or on an atom beside it. A binding energy is the separate parts' energy less the pair's, so it's positive where they attract. At a fixed charge the parts share it in the cheapest way that their counted states allow, which may leave a hole (h⁺) or an electron (e⁻) to the crystal. At a given Fermi level each has its own stable charge, and electrons come and go at that level. A neutral defect is the lowest of its neutral state and its charged ones with their carriers given to the crystal, at the band's edge or self-trapped. Each charge has the lowest sites, shape and spin that were found for it, so a level may join states on unlike sites. Levels are thermodynamic. Stable charges, structures and unlabelled values are HSE06's. A level at or just beyond an edge is of a localised state, and may lie inside the real gap, above all where HSE06's is too narrow. Another functional's values are for the same charges, from its own valence band, and may lie outside its own gap. They're left out where no such state was obtained in it, or its lowest isn't counted. A state isn't counted if a carrier has over 30% of its weight spread on the far half of the atoms, so shallow, hydrogen-like levels are missing, and such a donor or acceptor shows as charged across the gap. Nor is one in which the host breaks down at an extreme charge, by joining its anions with more holes than the parts bring or by further atoms leaving their sites, though most that have a milder charge's shape do count, as do most pairs with v_O at +2. Such states weren't searched in full. A state's energy is its cell's less the perfect cell's, with its electrons exchanged at the valence band's top and no reservoir for its atoms. Its nearest atoms are in Å from its middle. An atom's moment is the spin in its share of the cell, which can be a neighbour's dangling bond's. A small v is a vacancy.", "notes_with_values_in_HSE06_unless_they_name_another_method": ["Some of these results are doubtful; see the notes after them."], "band_gap_eV": {"HSE06": 0.76, "r2SCAN": 0.41}, "binding_energies": {"at_fixed_charge": [{"reaction": "Te_Sb(+1) + H_i(-1) → Te_Sb–H_i(0)", "binding_eV": {"HSE06": 0.73, "r2SCAN": 0.72, "r2SCAN_in_the_large_cell": 0.72}}], "by_fermi_level_in_HSE06": [{"fermi_level": "the valence band's top", "reaction": "Te_Sb(+1) + H_i(+1) + 2 e⁻ → Te_Sb–H_i(0)", "binding_eV": {"HSE06": -0.24}}, {"fermi_level": "mid-gap", "reaction": "Te_Sb(+1) + H_i(+1) + 2 e⁻ → Te_Sb–H_i(0)", "binding_eV": {"HSE06": 0.51}}, {"fermi_level": "the conduction band's bottom", "reaction": "Te_Sb(+1) + H_i(-1) → Te_Sb–H_i(0)", "binding_eV": {"HSE06": 0.73}}], "between_neutral_defects_in_HSE06": {"binding_eV": {"HSE06": 1.27}, "with_their_carriers_in_the_crystal": ["Te_Sb(+1)", "H_i(+1)"]}}, "stable_charges_in_HSE06": [0], "charge_transition_levels": [], "levels_at_or_just_beyond_an_edge_in_HSE06": [{"transition": "(+2/0)", "above_valence_band_eV": {"HSE06": -0.01, "r2SCAN": -0.19, "r2SCAN_in_the_large_cell": -0.18}, "below_conduction_band_in_HSE06_eV": 0.77}], "parts_alone": {"Te_Sb": {"stable_charges_in_HSE06": [1], "charge_transition_levels": []}, "H_i": {"stable_charges_in_HSE06": [1, -1], "charge_transition_levels": [{"transition": "(+1/-1)", "above_valence_band_eV": {"HSE06": 0.49, "r2SCAN": 0.3, "r2SCAN_in_the_large_cell": 0.31}, "below_conduction_band_in_HSE06_eV": 0.27}], "levels_of_metastable_charges_between": [{"transition": "(0/-1)", "above_valence_band_eV": {"HSE06": 0.17, "r2SCAN": 0.05, "r2SCAN_in_the_large_cell": 0.05}, "below_conduction_band_in_HSE06_eV": 0.59}]}}, "states": [{"method": "HSE06, with r²SCAN's change to the finer mesh in its energy", "charge": 2, "stable_for_fermi_levels_eV": null, "net_spin_μB": 0, "structure": "One Te lies on a 4-fold site of Sb, with 4 Ga at 2.69 to 2.79 Å and 1 H at 3.34 Å. One H lies between the sites, with 1 Sb at 1.77 Å and 1 Ga at 1.80 Å. Those two atoms are 3.34 Å apart. Of the host's other atoms, these have drawn apart: Sb–Ga from 2.66 to 3.56 Å.", "energy_eV": {"HSE06": -510.715}, "of_which_Kumagai_Oba_correction_eV": 0.284}, {"method": "HSE06, with r²SCAN's change to the finer mesh in its energy", "charge": 1, "stable_for_fermi_levels_eV": null, "net_spin_μB": 1, "structure": "One Te lies on a 4-fold site of Sb, with 4 Ga at 2.72 to 2.76 Å and 1 H at 3.32 Å. One H lies between the sites, with 1 Ga at 1.63 Å. Those two atoms are 3.32 Å apart. Of the host's other atoms, these have drawn apart: Sb–Ga from 2.66 to 3.59 Å. Its largest moments, in μB, are 0.38 on Sb and 0.12 on H.", "energy_eV": {"HSE06": -510.216}, "of_which_Kumagai_Oba_correction_eV": 0.075}, {"method": "HSE06, with r²SCAN's change to the finer mesh in its energy", "charge": 0, "stable_for_fermi_levels_eV": [0.0, 0.76], "net_spin_μB": 0, "structure": "One Ga lies between the sites, with 1 H at 1.61 Å and 3 Sb at 2.61 Å. One Te lies on a 4-fold site of Sb, with 3 Ga at 2.69 Å. One H lies between the sites, with 1 Ga at 1.61 Å. A 4-fold site of Ga is empty, 1.09 Å from the Ga, 2.58 Å from the Te and 2.70 Å from the H.", "energy_eV": {"HSE06": -510.741}, "of_which_Kumagai_Oba_correction_eV": 0, "nearest_atoms": ["Ga -0.45 0.45 0.45", "Te 1.66 -1.66 -1.67", "H -1.38 1.38 1.39", "Sb 1.78 1.41 1.41", "Sb -1.41 -1.78 1.41", "Sb -1.40 1.40 -1.79", "Ga -2.92 -0.21 2.92", "Ga 0.21 2.92 2.92", "Ga 0.20 -3.26 -3.26", "Ga 3.26 -0.20 -3.26", "Ga -2.91 2.91 -0.21", "Ga 3.26 -3.26 -0.20", "Sb -1.36 1.36 4.41", "Sb -4.41 1.36 1.36", "Sb -1.36 4.41 1.36"], "next_state_found": {"method": "HSE06", "higher_by_eV": {"HSE06": 0.4}, "net_spin_μB": 0, "structure": "One Te lies on a 4-fold site of Sb, with 4 Ga at 2.73 to 2.74 Å and 1 H at 3.02 Å. One H lies between the sites, with 1 Ga at 1.62 Å. Those two atoms are 3.02 Å apart."}}], "search": {"charges_tried": [-2, -1, 0, 1, 2, 3, 4], "r2SCAN_relaxations_in_the_small_cell": 406, "r2SCAN_relaxations_in_the_main_cell": 32, "HSE06_relaxations": 10}, "host_crystal": {"lattice": "relaxed in r²SCAN", "primitive_cell_Å": ["3.0663 -3.0663 0.0000", "-3.0662 0.0000 -3.0659", "3.0663 3.0663 0.0000"], "atoms_Å": ["Ga 3.0663 3.0663 0.0000", "Sb 1.5332 -1.5332 -1.5330"], "static_permittivity_in_r2SCAN_xx_yy_zz": [16.8, 16.8, 16.8], "supercells": {"small": {"atoms": 64, "nearest_image_Å": 12.3}, "main": {"atoms": 216, "nearest_image_Å": 18.4, "matrix": [[3, 6, 3], [3, 0, 3], [3, 0, -3]], "k_point": [0.23, -0.23, -0.25]}, "large": {"atoms": 384, "nearest_image_Å": 24.5}}}, "notes_on_the_results": {"notes_with_values_in_HSE06_unless_they_name_another_method": ["Te_Sb–H_i(0) has more of the host's atoms off their sites than at +2, so its further carriers may be held by the rearranged host as much as by the defect.", "H_i(-1) has more of the host's atoms off their sites than at +1, so its further carriers may be held by the rearranged host as much as by the defect."]}, "run_times": ["search of many r²SCAN relaxations, four at a time, in the small cell, 11 runs (64 to 65 atoms): 1,360 to 4,045 s each on 16 vCPUs (AMD EPYC).", "r²SCAN relaxation, in the main cell, 33 runs: 6 to 24 s each on one H100.", "HSE06 band edges, in the primitive cell (2 atoms): 10 s on 32 vCPUs (AMD EPYC).", "r²SCAN band edges, in the primitive cell, 2 runs (2 atoms): 6 to 26 s each on 32 vCPUs (AMD EPYC).", "HSE06 relaxation, in the main cell, 11 runs: 19 to 68 s each on one H100.", "r²SCAN single point, in the main cell on 2×2×2 k-points, 15 runs: 12 to 25 s each on one H100.", "r²SCAN single point, in the main cell, 5 runs: 5 to 9 s each on one H100.", "r²SCAN relaxation, in the large cell, 3 runs: 14 to 20 s each on one H100."]}